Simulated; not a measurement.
{"formula": "Ba2Cu3AuSb4", "space_group": "P-4m2", "property": "Mössbauer parameters", "of": {"nucleus": "121Sb"}, "method": {"name": "r²SCAN", "program": "dft", "known_error": "In our tests its isomer shifts missed 16 measured ones by 0.5 mm/s on average, and its quadrupole couplings missed 83 measured ones of various elements, three of them Sb's, by 10% in the median."}, "notes": ["The parameters are for atoms at rest. Velocities are for the γ ray of 37.13 keV. The coupling is eQVzz, for the ground level's tabulated quadrupole moment Q of −543 mb (Stone, IAEA, INDC(NDS)-0833, 2021). A site's number counts its element's sites in the structure's order.", "The isomer shift is against InSb, from the density at the nucleus by a straight line that is fitted to the measured shifts of 16 sites. In our tests that line put InSb itself at +0.47 mm/s, and not at zero. How well it ranks similar crystals hasn't been tested.", "Spin–orbit coupling is left out, which can move the gradients at and beside Au and Sb. In our tests it moved some heavy elements' by next to nothing, and Bi's in Bi₂Se₃ by over half.", "Where the asymmetry is near 1, the signs and Vzz's axis say little."], "structure": {"cell": {"a": 4.763, "c": 10.76}, "sites": [["Ba", "2g", 0, 0.5, 0.243], ["Cu", "1a", 0, 0, 0], ["Cu", "2g", 0, 0.5, 0.621], ["Au", "1b", 0.5, 0.5, 0], ["Sb", "1c", 0.5, 0.5, 0.5], ["Sb", "1d", 0, 0, 0.5], ["Sb", "2g", 0, 0.5, 0.8667]], "relaxed_in": "r²SCAN", "starting_structure": "a calculated one from the Alexandria database"}, "values": {"sites": {"Sb1": {"isomer_shift_mm_per_s": -1.13, "quadrupole_coupling_mm_per_s": 12.98, "Vzz_1e21_V_per_m2": -29.6, "asymmetry": 0, "Vzz_axis": "along c"}, "Sb2": {"isomer_shift_mm_per_s": -1.13, "quadrupole_coupling_mm_per_s": 13.33, "Vzz_1e21_V_per_m2": -30.4, "asymmetry": 0, "Vzz_axis": "along c"}, "Sb3": {"isomer_shift_mm_per_s": 1.07, "quadrupole_coupling_mm_per_s": 2.89, "Vzz_1e21_V_per_m2": -6.6, "asymmetry": 0.85, "Vzz_axis": "at right angles to c"}}, "mean_isomer_shift_mm_per_s": -0.03}, "ground_state": {"method": "r²SCAN", "program": "dft", "energy_above_hull_meV_per_atom": 31, "magnetic_order": "none"}, "notes_on_the_results": {"notes": ["By Löwdin's projections, Sb1's valence shell holds 1.70 s and 3.60 p electrons, of which the p orbital along the axis of Vzz holds 1.39 electrons, and the two across it 1.11 each on average; Sb2's valence shell holds 1.70 s and 3.60 p electrons, of which the p orbital along the axis of Vzz holds 1.39 electrons, and the two across it 1.10 each on average; Sb3's valence shell holds 1.60 s and 3.88 p electrons, of which the p orbital along the axis of Vzz holds 1.33 electrons, and the two across it 1.28 each on average. These counts move charge from anions to cations, so they compare only between sites with like neighbours, and to about 0.03 electron. In our tests such counts followed large changes of a gradient, but not always those of about 10%. In a few test crystals an s electron was worth about −19 mm/s of shift, and a p electron +1."]}, "run_times": {"this_property": ["r²SCAN single point with electric field gradients, 2 runs (10 atoms): 22 s (768 k-points) and 46 s (1,620 k-points) on 16 vCPUs (AMD EPYC).", "r²SCAN single point (10 atoms, 384 k-points): 62 s on 4 vCPUs (AMD EPYC).", "Together these used 22 vCPU-minutes."]}}